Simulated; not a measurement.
{"material": "amorphous SiO₂/largely crystalline HfO₂ with an oxide layer of 75% Pa and 25% B", "family": "dipole layers between amorphous silica and largely crystalline hafnia", "design": {"dopant": "B", "codopant": "Pa", "share": 75}, "added_cations_1e14_per_cm2": {"B": 1.81, "Pa": 5.44}, "method": "Learned potentials made this structure. NEP89 quenched the two films, and PET-MAD relaxed them, and then, with every mass set to 25 u, melted the middle of the stack at 5000 K, held it at 3200 K for 4.5 ps, cooled it to 1400 K in 9 ps and then to 100 K, and relaxed it. r²SCAN at 500 eV (PAW, Γ point, dipole correction) then relaxed it for up to 12 steps, towards 0.12 eV/Å. Atoms tagged 0 stayed where the potentials put them, and those tagged 2 moved as one body. The undoped stacks' and crystalline oxides' values were calculated beforehand in the DFT code, with the same PAW files. A threshold shift is the vacuum step of a blank, which is the same stack with a layer of HfO₂, less this stack's.", "check_against_measurements": "This method missed its check: for six elements, differences between mean shifts were 0.32 V off, where 0.25 was allowed and predicting no change gives 0.44. That supports a large change's direction, and not its size. The other quantities are unchecked. No measured shift was compared for B. No measured shift was compared for Pa.", "limits": "There is no silicon channel, gate metal or fixed charge, and the layer was put at the interface by hand. The potentials have no explicit long-range electrostatics. PET-MAD's energies favour large dipoles more than r²SCAN's do, so it probably exaggerates differences between layers. The slab's free faces can set its gap. The melt's height is fixed by an assumed volume for each oxide, which the added thickness mostly repeats.", "note": "This is one small glass. Its step scatters from glass to glass by 0.6 to 1.2 V, depending on the layer, so only the mean of many is a prediction. A state's shares are as the DFT code divides it among the atoms, and another division would give other shares.", "zero_of_the_shifts": "The blank only adds HfO₂ to HfO₂, which should shift nothing, yet its vacuum step lies 0.26 ± 0.05 V from that of the stack with no layer, for an unknown cause. So the zero of these shifts is unsure by about that much, and those from the blank were mostly more negative than the measured ones. This layer's mean shift is negative from the blank and positive from the stack with no layer, so the calculation doesn't show which way it moves a threshold.", "threshold_shift_of_all_cells_V": {"mean": -0.244, "standard_error": 0.064, "cells": 126, "mean_from_the_stack_with_no_layer": 0.022}, "r2SCAN": {"vacuum_step_hafnia_less_silica_eV": -1.436, "slab_gap_eV": 3.147, "highest_filled_state_shares": {"Si": 0.02, "O": 0.88, "Hf": 0.01, "B": 0.0, "Pa": 0.09}, "lowest_empty_state_shares": {"Si": 0.0, "O": 0.15, "Hf": 0.02, "B": 0.0, "Pa": 0.83}, "threshold_shift_V": -0.43, "largest_force_left_eV_per_angstrom": 0.587, "dopants": {"B": {"effective_coordination_number": 2.99, "oxygen_bond_angstrom": 1.36, "share_of_its_oxygens_on_Si": 0.33, "share_of_its_oxygens_on_Hf": 0.5}, "Pa": {"effective_coordination_number": 5.69, "oxygen_bond_angstrom": 2.186, "share_of_its_oxygens_on_Si": 0.29, "share_of_its_oxygens_on_Hf": 0.61}}, "Si_O_Si_bridges": 41, "oxygens_on_one_Si": 14, "O_O_bonds": 0}, "structure_from_the_learned_potentials": {"cell_angstrom": [10.5, 10.5, 30.0], "elements": "Si O O O O Si O Si O O O O O O O O Si O O O O Si Si O Si Si Si Si O O O O O O O O O Si O O O Si Si O O O Si O Si Si Si Si O O Si O O O O O O O Si Si O O Si Si O Si O O O O O O O Hf O O O O O O Hf Hf Hf Hf Hf Hf Hf O O Hf Hf Hf Hf Hf Hf Hf Hf Hf Hf O O O O O Hf O O O Hf O O Hf O O O O O O O O O O O O O Hf O O Hf O O O O O Hf O O O O O B O O O O O Pa B Pa O O O Pa O O O O O Pa Pa O O O O O Pa", "tags": "00000110011001011111111110001000100000011011111001110100100101001111111022111212111212111222212111111221221221112122111222122212221122221112211211111111111111111111111111", "positions_angstrom": [[9.438, 1.567, 7.576], [3.667, 6.087, 7.736], [10.252, 8.343, 5.956], [7.912, 2.169, 7.729], [0.241, 3.894, 8.857], [9.893, 7.586, 12.679], [9.263, 2.643, 17.378], [0.986, 3.529, 7.484], [6.335, 0.138, 7.491], [4.497, 3.511, 14.203], [5.668, 0.178, 11.611], [3.45, 8.221, 9.259], [4.907, 9.695, 5.599], [1.301, 2.351, 10.855], [9.073, 8.654, 8.455], [0.57, 6.879, 13.525], [0.552, 4.895, 17.087], [6.638, 2.77, 11.401], [0.308, 4.817, 11.218], [4.954, 1.125, 15.186], [0.937, 0.052, 15.291], [6.313, 6.908, 10.914], [5.568, 2.614, 15.044], [2.345, 1.58, 17.02], [9.894, 4.814, 9.864], [6.342, 1.71, 7.846], [2.511, 9.424, 8.669], [1.383, 8.343, 6.159], [1.977, 9.003, 20.674], [2.467, 2.821, 7.606], [5.47, 8.047, 7.539], [5.261, 2.635, 7.03], [8.277, 4.053, 12.908], [9.355, 0.16, 6.796], [1.267, 4.969, 6.81], [10.402, 2.577, 6.72], [9.43, 6.233, 9.196], [3.481, 10.419, 6.011], [10.253, 1.352, 8.97], [1.818, 10.387, 9.766], [5.253, 6.507, 9.774], [2.72, 5.62, 6.489], [3.471, 2.799, 13.131], [8.469, 4.144, 10.257], [5.678, 1.691, 9.375], [5.894, 8.033, 12.028], [1.054, 3.552, 11.959], [7.583, 8.795, 6.21], [6.082, 9.27, 6.675], [5.518, 1.69, 11.004], [6.498, 9.554, 12.414], [9.048, 7.678, 9.736], [2.229, 6.995, 5.725], [10.305, 0.335, 11.383], [9.071, 9.065, 6.867], [2.196, 9.582, 5.44], [9.174, 0.98, 13.748], [1.453, 8.596, 7.765], [3.56, 4.339, 5.823], [7.509, 7.636, 10.155], [3.37, 10.364, 7.651], [9.982, 7.856, 11.059], [4.518, 7.212, 8.548], [3.714, 2.834, 6.51], [4.622, 7.241, 14.894], [6.597, 5.496, 11.651], [9.384, 10.394, 12.609], [7.468, 4.114, 11.518], [2.512, 3.961, 12.526], [0.697, 0.99, 10.234], [4.182, 2.189, 11.776], [3.457, 1.497, 5.58], [0.294, 9.841, 22.533], [3.798, 2.067, 22.741], [5.534, 3.418, 20.904], [9.156, 3.47, 20.796], [8.973, 0.702, 20.821], [7.297, 0.595, 24.122], [5.028, 0.661, 17.893], [7.293, 9.84, 22.535], [1.48, 6.21, 16.789], [3.933, 3.412, 18.836], [2.024, 3.542, 20.832], [5.545, 7.001, 24.553], [7.352, 4.871, 20.452], [3.796, 0.593, 24.12], [9.032, 2.106, 19.285], [7.328, 10.05, 20.457], [3.019, 0.419, 15.594], [2.045, 8.432, 23.018], [9.046, 3.185, 23.037], [9.044, 4.559, 24.506], [2.046, 1.745, 24.557], [7.846, 4.09, 16.932], [5.545, 8.431, 23.017], [0.072, 9.985, 20.398], [2.103, 2.374, 18.813], [5.563, 2.116, 19.162], [5.604, 7.329, 19.258], [3.831, 4.744, 20.388], [3.93, 9.978, 20.462], [7.294, 5.851, 24.132], [3.794, 5.852, 24.131], [5.62, 8.623, 20.918], [9.044, 7.0, 24.552], [5.544, 9.806, 24.484], [8.684, 3.433, 15.112], [2.043, 4.559, 24.506], [5.546, 3.183, 23.038], [5.604, 0.696, 20.649], [5.606, 5.957, 20.713], [2.894, 8.896, 14.501], [0.295, 5.851, 24.13], [7.166, 6.103, 18.575], [3.793, 4.591, 22.552], [0.296, 0.595, 24.12], [9.001, 8.69, 20.888], [10.069, 9.237, 18.59], [9.48, 5.366, 17.214], [0.294, 4.593, 22.551], [5.545, 4.56, 24.506], [7.296, 4.593, 22.551], [0.872, 3.765, 15.993], [0.295, 2.07, 22.742], [9.048, 9.804, 24.485], [2.044, 7.001, 24.551], [4.429, 9.31, 16.127], [3.795, 7.315, 22.736], [0.294, 7.314, 22.734], [9.045, 8.43, 23.018], [2.197, 6.088, 20.554], [7.257, 3.503, 18.909], [2.047, 3.184, 23.037], [9.046, 1.743, 24.559], [7.295, 7.314, 22.734], [7.297, 2.069, 22.743], [3.109, 1.097, 19.89], [7.053, 5.43, 15.572], [0.374, 5.087, 20.474], [5.548, 1.744, 24.56], [2.046, 9.806, 24.486], [8.994, 5.946, 20.542], [7.095, 8.808, 18.832], [3.79, 9.84, 22.532], [4.036, 8.413, 15.162], [6.503, 9.406, 14.03], [10.096, 9.104, 13.322], [4.012, 6.134, 18.718], [7.011, 8.102, 16.436], [8.284, 0.296, 16.238], [10.467, 2.02, 15.118], [7.92, 3.322, 13.984], [8.9, 7.558, 18.243], [6.834, 2.507, 14.035], [0.26, 2.994, 13.237], [0.43, 1.294, 19.362], [6.777, 7.158, 14.572], [1.938, 8.809, 17.105], [8.02, 9.831, 11.937], [0.88, 4.203, 18.587], [4.064, 8.693, 18.904], [9.625, 7.88, 16.143], [0.924, 8.172, 15.28], [2.233, 7.459, 18.677], [0.275, 6.741, 19.114], [2.654, 1.665, 13.993], [7.398, 0.969, 18.876], [8.443, 7.067, 13.156], [6.118, 3.004, 16.525], [6.506, 10.325, 16.6]]}, "structure_after_r2SCAN": {"cell_angstrom": [10.5, 10.5, 30.0], "elements": "Si O O O O Si O Si O O O O O O O O Si O O O O Si Si O Si Si Si Si O O O O O O O O O Si O O O Si Si O O O Si O Si Si Si Si O O Si O O O O O O O Si Si O O Si Si O Si O O O O O O O Hf O O O O O O Hf Hf Hf Hf Hf Hf Hf O O Hf Hf Hf Hf Hf Hf Hf Hf Hf Hf O O O O O Hf O O O Hf O O Hf O O O O O O O O O O O O O Hf O O Hf O O O O O Hf O O O O O B O O O O O Pa B Pa O O O Pa O O O O O Pa Pa O O O O O Pa", "tags": "00000110011001011111111110001000100000011011111001110100100101001111111022111212111212111222212111111221221221112122111222122212221122221112211211111111111111111111111111", "positions_angstrom": [[9.438, 1.567, 7.576], [3.667, 6.087, 7.736], [10.252, 8.343, 5.956], [7.912, 2.169, 7.729], [0.241, 3.894, 8.857], [9.818, 7.641, 12.676], [9.561, 2.668, 17.016], [0.986, 3.529, 7.484], [6.335, 0.138, 7.491], [4.528, 3.576, 14.29], [5.629, 0.19, 11.649], [3.45, 8.221, 9.259], [4.907, 9.695, 5.599], [1.394, 2.373, 10.786], [9.073, 8.654, 8.455], [0.49, 6.942, 13.529], [0.946, 4.976, 16.802], [6.834, 2.65, 11.37], [0.347, 4.835, 11.18], [5.134, 1.221, 15.244], [0.998, 0.128, 15.197], [6.312, 6.876, 10.883], [5.691, 2.736, 15.097], [2.687, 1.659, 16.799], [9.913, 4.826, 9.845], [6.342, 1.71, 7.846], [2.511, 9.424, 8.669], [1.383, 8.343, 6.159], [2.609, 8.88, 20.457], [2.467, 2.821, 7.606], [5.47, 8.047, 7.539], [5.261, 2.635, 7.03], [8.389, 4.134, 12.754], [9.355, 0.16, 6.796], [1.267, 4.969, 6.81], [10.402, 2.577, 6.72], [9.43, 6.233, 9.196], [3.481, 10.419, 6.011], [10.253, 1.352, 8.97], [1.828, 10.388, 9.764], [5.242, 6.483, 9.76], [2.72, 5.62, 6.489], [3.578, 2.922, 13.107], [8.476, 4.147, 10.152], [5.688, 1.693, 9.376], [5.909, 8.033, 11.978], [1.148, 3.582, 11.88], [7.583, 8.795, 6.21], [6.082, 9.27, 6.675], [5.594, 1.7, 11.002], [6.526, 9.553, 12.362], [9.042, 7.675, 9.722], [2.229, 6.995, 5.725], [10.357, 0.368, 11.39], [9.071, 9.065, 6.867], [2.196, 9.582, 5.44], [9.18, 1.107, 13.677], [1.453, 8.596, 7.765], [3.56, 4.339, 5.823], [7.5, 7.609, 10.125], [3.37, 10.364, 7.651], [9.946, 7.887, 11.062], [4.518, 7.212, 8.548], [3.714, 2.834, 6.51], [4.52, 7.267, 14.508], [6.575, 5.44, 11.589], [9.365, 10.481, 12.579], [7.503, 4.09, 11.42], [2.588, 4.046, 12.473], [0.729, 1.012, 10.217], [4.346, 2.371, 11.771], [3.457, 1.497, 5.58], [0.841, 9.965, 22.202], [4.346, 2.191, 22.41], [6.104, 3.593, 20.577], [9.704, 3.593, 20.473], [9.504, 0.789, 20.455], [7.844, 0.719, 23.791], [5.127, 0.706, 18.13], [7.84, 9.965, 22.204], [1.785, 6.348, 16.488], [4.339, 3.384, 18.709], [2.492, 3.596, 20.537], [6.092, 7.126, 24.222], [7.796, 5.033, 20.165], [4.344, 0.717, 23.79], [9.425, 2.208, 18.972], [7.786, 10.197, 20.151], [3.09, 0.429, 15.345], [2.592, 8.556, 22.687], [9.593, 3.309, 22.706], [9.591, 4.683, 24.176], [2.594, 1.869, 24.226], [8.19, 4.312, 16.742], [6.093, 8.556, 22.686], [0.871, 10.321, 20.118], [2.529, 2.395, 18.598], [6.09, 2.326, 18.886], [6.065, 7.445, 18.765], [4.316, 4.917, 20.081], [4.463, 10.177, 20.032], [7.842, 5.976, 23.801], [4.342, 5.976, 23.8], [6.115, 8.768, 20.518], [9.592, 7.125, 24.222], [6.091, 9.93, 24.154], [8.862, 3.623, 14.933], [2.59, 4.683, 24.175], [6.094, 3.308, 22.707], [6.05, 0.92, 20.469], [6.073, 6.123, 20.335], [2.833, 8.949, 14.135], [0.842, 5.975, 23.8], [7.68, 6.179, 18.319], [4.34, 4.716, 22.221], [0.843, 0.719, 23.79], [9.532, 8.824, 20.494], [11.176, 9.065, 18.598], [9.871, 5.402, 17.021], [0.841, 4.717, 22.22], [6.092, 4.684, 24.175], [7.843, 4.718, 22.22], [1.156, 3.857, 15.671], [0.843, 2.194, 22.411], [9.595, 9.928, 24.155], [2.591, 7.125, 24.22], [4.516, 9.404, 15.622], [4.343, 7.439, 22.405], [0.842, 7.439, 22.403], [9.593, 8.555, 22.687], [2.688, 6.13, 20.285], [7.784, 3.632, 18.673], [2.594, 3.308, 22.706], [9.594, 1.868, 24.228], [7.842, 7.439, 22.404], [7.844, 2.194, 22.412], [2.812, 0.822, 19.89], [7.095, 5.433, 15.446], [0.909, 5.062, 20.171], [6.095, 1.868, 24.229], [2.594, 9.93, 24.155], [9.49, 6.112, 20.268], [7.657, 8.926, 18.516], [4.338, 9.964, 22.202], [3.984, 8.474, 14.744], [6.597, 9.34, 13.981], [10.0, 9.16, 13.335], [4.431, 6.222, 18.395], [6.512, 7.945, 16.48], [8.148, 0.285, 15.982], [10.569, 2.119, 15.02], [8.025, 3.488, 13.872], [9.499, 7.623, 18.502], [6.886, 2.773, 14.007], [0.349, 2.982, 13.129], [0.73, 1.422, 18.791], [6.662, 7.132, 14.502], [2.339, 8.886, 16.71], [8.02, 9.911, 11.856], [1.36, 4.179, 18.248], [4.508, 8.777, 18.504], [9.807, 8.102, 16.4], [0.981, 8.278, 15.202], [2.653, 7.628, 18.452], [0.832, 6.592, 18.796], [2.764, 1.707, 13.834], [7.764, 1.071, 18.581], [8.362, 7.115, 13.132], [6.331, 3.078, 16.578], [6.477, 10.213, 16.513]]}, "run_times": ["melt and quench of 2 cells with the learned potential PET-MAD, 64 runs (170 atoms): 2,174 to 5,826 s each on 4 vCPUs (AMD EPYC, Intel Xeon).", "r²SCAN relaxation, 128 runs (170 atoms): 224 to 2,794 s each on 16 vCPUs (AMD EPYC, Intel Xeon).", "HSE06 single point, 4 runs (170 atoms): 547 to 1,471 s each on 16 vCPUs (AMD EPYC, Intel Xeon)."]}